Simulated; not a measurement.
{"formula": "ZnV2O2F8", "space_group": "P-1", "property": "band gap under pressure", "method": {"name": "r²SCAN+rVV10, from cells of slightly less and more volume with the shape and atoms relaxed, at 0 K", "program": "dft", "known_error": "In our tests of r²SCAN on nine mostly stiff crystals without moments, the gap's dE/d ln V was on average 1.0 eV from the measured one and its dE/dP 7 meV per GPa, though a soft crystal's error per GPa can be many times that."}, "notes": ["Its molecules, chains or layers are only weakly bound to one another, so the modulus, and any slope per GPa, is rough.", "The remaining notes are on the crystal's structure and ground state.", "In our tests on thirteen oxides of pentavalent V, the gap in r²SCAN was from 13% narrower than the measured one to 30% wider, and more often wider."], "caution": "Some of these results are doubtful; see the notes after them.", "structure": {"cell": {"a": 5.179, "b": 5.351, "c": 6.692, "alpha": 78.01, "beta": 80.04, "gamma": 74.88}, "sites": [["Zn", "1a", 0, 0, 0], ["V", "2i", 0.3657, 0.3536, 0.2285], ["O", "2i", 0.3658, 0.301, 0.4651], ["F", "2i", 0.1, 0.6567, 0.1935], ["F", "2i", 0.1221, 0.1752, 0.195], ["F", "2i", 0.3702, 0.9283, 0.8461], ["F", "2i", 0.3895, 0.4503, 0.8652]], "relaxed_in": "r²SCAN+rVV10", "starting_structure": "a guess, made by putting other elements into another crystal's structure, and relaxing or resizing it with learned potentials"}, "values": {"gap_slope_with_pressure_meV_per_GPa": -34.6, "gap_slope_with_log_volume_eV": 0.59, "least_direct_gap_slope_with_log_volume_eV": 0.46, "hydrostatic_bulk_modulus_GPa": 17.1}, "ground_state": {"method": "r²SCAN+rVV10", "program": "dft", "energy_above_hull_meV_per_atom": 0, "band_gap_eV": 3.55, "magnetic_order": "none"}, "notes_on_the_results": {"notes": ["With 2% less and more volume (steps of 0.02 in ln V), and the shape and atoms relaxed, the pressure changes by +0.38 and −0.31 GPa, which is a bulk modulus of 17.1 GPa. Each 1% of volume changes a by 0.33%, b by 0.11% and c by 0.59%, and the angles too.", "The r²SCAN+rVV10 gap changes by −12 meV when squeezed and by +12 meV when stretched, so dE/d ln V is 0.59 eV and dE/dP is −34.6 meV per GPa.", "The least direct gap changes by −9 meV when squeezed and by +10 meV when stretched, so its dE/d ln V is 0.46 eV and its dE/dP is −26.6 meV per GPa.", "A slope of under 1 eV in the volume is within the method's error, so even its sign is unsure.", "The remaining notes are on the crystal's structure and ground state.", "The crystal's relaxation moved far from the starting structure."]}, "run_times": {"this_property": ["r²SCAN+rVV10 relaxation in a fixed cell, 11 runs (13 atoms, 245 k-points): from 12 s (1 step) to 31 s (6 steps) on 16 vCPUs (AMD EPYC), summing to 3.8 min.", "r²SCAN+rVV10 single point with band energies, 3 runs (13 atoms, 60 k-points, bands at 108 k-points): 7 to 8 s each on 16 vCPUs (AMD EPYC), summing to 22 s.", "Together these used 66 vCPU-minutes."]}}